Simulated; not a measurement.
{"title": "GeH₃SiH₃(g) → GeH₂SiH₃* + H*, at two bonded surface atoms (bare Si and bare Si) on otherwise H-covered Si(110)", "sort": "dissociative adsorption", "process": "epitaxy on Si from the vapour, or its doping, pretreatment or contamination", "equation": "GeH₃SiH₃(g) → GeH₂SiH₃* + H*", "surface": "H-covered Si(110): unreconstructed. Each dangling bond bears H, except at the reacting site. The site is two bonded surface atoms (Si and Si), which are bare. What it costs to uncover a site isn't counted. In the equation, * marks a group on the surface.", "molecules": ["germylsilane"], "series": [{"series": "dissociative adsorption, as the reaction changes (crystal: Si; face: (110); cover of the other sites: H; at two bonded surface atoms (bare Si and bare Si))", "what_changes": "the reaction", "here": "GeH₃SiH₃(g) → GeH₂SiH₃* + H*"}, {"series": "dissociative adsorption, as the face changes (reaction: GeH₃SiH₃(g) → GeH₂SiH₃* + H*; crystal: Si; cover of the other sites: H)", "what_changes": "the face", "here": "(110), at two bonded surface atoms (bare Si and bare Si)"}, {"series": "dissociative adsorption, as the crystal changes (reaction: GeH₃SiH₃(g) → GeH₂SiH₃* + H*; face: (110); cover of the other sites: H; site: two bonded surface atoms)", "what_changes": "the crystal", "here": "Si, at two bonded surface atoms (bare Si and bare Si)"}], "method": {"slab": "The slab has 5 atomic layers, and was built at the bulk's r²SCAN+rVV10 lattice constants. Its lowest layer is held, as is the underside's ending of H. The top's reconstruction and cover were chosen, and weren't tested against others. For this record DFT relaxed all but the 24 held atoms of the slab's 82 (Si₆₀H₂₂), in a periodic cell of 11.53 by 10.87 Å at 90° (1.25 nm²) that is 27.5 Å high. Any DFT that went into making the slab beforehand, as for its lattice constants, was done in our DFT code, another plane-wave PAW code.", "dft": "Plane-wave PAW DFT in VASP 6.6.1, with a cutoff of 500 eV, a 2×2 mesh of k-points shifted from Γ by 0.5 and 0.5 of a step, Gaussian smearing of 0.02 eV and a dipole correction. Each gas is one molecule in a box, at the same cutoff. The PAW datasets are VASP's Ge_d, H_GW and Si, whose projectors are applied in real space on slabs. Structures were converged on r²SCAN+rVV10's own forces, to 0.03 eV/Å unless a doubt says otherwise, by our optimiser, in which a learned potential only chooses the next point. Each energy is then a single point from a fresh start, with its total moment held at a whole number. Where a closed shell on a slab had orbitals that polarise easily, or a narrow gap, a start with opposed moments was tried too, and a triplet if that won, if the gap was narrow or, in r²SCAN+rVV10, if one atom had filled and empty levels close together. A molecule with a small gap was tried at other total moments. Other methods began from r²SCAN+rVV10's moments, and on a slab kept an open shell's total. The lowest state is given, and that search can miss a lower one. The values in HSE06-D3(BJ), rev-vdW-DF2 and RPBE are such single points on r²SCAN+rVV10's structures, and not those methods' own minima or saddles. RPBE has no dispersion term, so can put a state that dispersion binds, as it does a large adsorbed molecule, far too high. Short launches in RPBE start each run, seed its spins, and print the charges of r²SCAN+rVV10's orbitals, which they then hold still. Their energies and forces, of which VASP can warn, aren't used.", "search": "Paths were searched with the potential PET-MAD (PET-MAD-S 1.6, learned from r²SCAN without spin), with D3(BJ) added. From 2 choices of reacting atoms it relaxed 129 poses with the bonds half made, tried to climb from 22 of them to saddles, and drove the bonds from 10 other starts, and found 14 paths, repeats included. 5 of the lowest paths were then tried in DFT. The record gives one that runs downhill from the gas if there is one, and otherwise the lowest, preferring those without side reactions. Each saddle has a negative curvature in DFT, and was followed down on both sides. A lower path, or another reaction altogether, may exist. Any barrier between the gas and the path's start wasn't searched for in DFT.", "clusters": "A value “on a cluster” is the slab's in HSE06-D3(BJ), plus the named method's less HSE06-D3(BJ)'s on H18GeSi7, which is cut from each structure around the reacting atoms, with H on its 10 cut bonds. A gas is its own cluster. Those runs are PySCF's, all-electron and scalar-relativistic (X2C), with density fitting and no counterpoise correction. The functionals are in x2c-TZVPPall with added diffuse functions, and the VV10 and rVV10 terms are evaluated on densities that were converged without them. CCSD(T) is on restricted Hartree–Fock orbitals in x2c-TZVPPall, with a frozen core, and without the empty natural orbitals that MP2 and HSE06 hardly fill. MP2 adds those orbitals and the step to x2c-QZVPPall with diffuse functions, without extrapolating. Whatever the cluster leaves out, such as most of a molecule's binding by dispersion, stays the hybrid's. As a test of the cut, the change from r²SCAN+rVV10 to HSE06-D3(BJ) in the barrier differs by 0.01 eV between cluster and slab, or 3% of that value. In six other cases, ωB97M-V's values on a cluster lay a mean 0.07 eV (6%) from its values on the whole slab in our DFT code, mostly binding more, and 0.19 eV (25%) for one adsorption.", "zero_point_terms": "They are harmonic, from the vibrations of 16 atoms at and around the reacting bonds, with all the others held. Each is for r²SCAN+rVV10's own states, and needn't suit a method whose value is between others. DFT's are from central differences of 0.03 Å, which soften the turning of an X–H, so that a free H₂'s or HF's reads up to about 200i cm⁻¹. "}, "known_errors": ["This sort of step missed our check against measurements. Against 3 measured activation energies of hydrides' and HCl's sticking on Si(001) and Ge(001), with zero-point terms added and the lowest of our mechanisms for each, r²SCAN+rVV10 was off by 0.33 eV on average (98% of their mean size), and too low in each. On the same structures the error was 0.26 eV (77%) in HSE06-D3(BJ), 0.21 eV (62%) in rev-vdW-DF2, 0.19 eV (57%) in RPBE. An apparent activation energy of sticking is only a rough measure of the saddle's energy from the gas. These checks, and any counts of repeated searches, are from calculations in our DFT code, another code. On our DFT code's structures for 81 cases, VASP's barriers and energies differed from that code's by a mean 0.016 eV in r²SCAN+rVV10 (1.4% of their mean size), by 0.009 eV or less in HSE06-D3(BJ) and RPBE (under 1%), and by 0.031 eV in rev-vdW-DF2 (3%). In the 38 quickest of 64 cases that were repeated whole, r²SCAN+rVV10's values differed by a median 0.013 eV (1%). But three of those searches ended with another path or site, and had values up to fourfold, or 1.5 eV, apart.", "In 94 random steps of this kind, a second search with two to four times the tries found a path more than 0.1 eV lower, or one with no barrier, in 6, where barriers averaged 1.0 eV. Six slower ones hadn't ended, and neither search can find a mechanism that wasn't among its routes.", "In our DFT code, a finer k-mesh moved barriers and reaction energies by under 0.01 eV on average (under 1%), and by 0.17 eV at most.", "Energies are electronic ones, extrapolated to no smearing, with no zero-point, thermal or entropy terms and no spin–orbit coupling. They hold for this slab and coverage, and the slab's size wasn't varied for this case."], "reacting_bonds": {"site_and_mechanism": "GeH₂SiH₃ goes to a surface Si atom and H to the other", "bonds_to_form": ["Ge83–Si2", "H88–Si5"], "bonds_to_break": ["Ge83–H88"]}, "outcome": "One saddle was found on the path.", "values": [{"quantity": "barrier", "definition": "The energy of the saddle less that of the path's start.", "eV": {"r²SCAN+rVV10": 0.37, "CCSD(T) on a cluster": 0.43, "HSE06-D3(BJ)": 0.36, "rev-vdW-DF2": 0.38, "RPBE": 0.34, "ωB97M-V on a cluster": 0.44}, "agreement": "The slab's 3 methods with dispersion span 0.02 eV, or 5% of r²SCAN+rVV10's value.", "zero_point_term_to_add_eV": {"r²SCAN+rVV10": -0.01}}, {"quantity": "saddle's energy from the gas", "definition": "The energy of the saddle less that of the reactants apart. It's negative where the saddle lies below the gas's level.", "eV": {"r²SCAN+rVV10": -0.2, "CCSD(T) on a cluster": -0.08, "HSE06-D3(BJ)": -0.33, "rev-vdW-DF2": -0.16, "RPBE": 0.46, "ωB97M-V on a cluster": -0.15}, "agreement": "The slab's 3 methods with dispersion agree on the sign, and span 0.17 eV, or 85% of r²SCAN+rVV10's value. RPBE, without dispersion, has the opposite sign to r²SCAN+rVV10.", "zero_point_term_to_add_eV": {"r²SCAN+rVV10": 0.0}}, {"quantity": "reverse barrier", "definition": "The energy of the saddle less that of the path's end.", "eV": {"r²SCAN+rVV10": 2.41, "CCSD(T) on a cluster": 2.59, "HSE06-D3(BJ)": 2.38, "rev-vdW-DF2": 2.22, "RPBE": 2.16, "ωB97M-V on a cluster": 2.5}, "agreement": "The slab's 3 methods with dispersion span 0.19 eV, or 8% of r²SCAN+rVV10's value.", "zero_point_term_to_add_eV": {"r²SCAN+rVV10": -0.06}}, {"quantity": "largest rise", "definition": "Each method's own largest rise from one state to a later one, between the reactants and the products, among the states that it calculated. In r²SCAN+rVV10 it's from the path's start to the saddle.", "eV": {"r²SCAN+rVV10": 0.37, "CCSD(T) on a cluster": 0.43, "HSE06-D3(BJ)": 0.36, "rev-vdW-DF2": 0.38, "RPBE": 0.46, "ωB97M-V on a cluster": 0.44}, "agreement": "The slab's 3 methods with dispersion span 0.02 eV, or 5% of r²SCAN+rVV10's value.", "zero_point_term_to_add_eV": {"r²SCAN+rVV10": -0.01}}, {"quantity": "adsorption energy", "definition": "The energy of the path's start less that of the reactants apart. It's negative where the gas binds, before it reacts. Only places near the reacting sites were searched.", "eV": {"r²SCAN+rVV10": -0.56, "CCSD(T) on a cluster": -0.52, "HSE06-D3(BJ)": -0.69, "rev-vdW-DF2": -0.55, "RPBE": 0.12, "ωB97M-V on a cluster": -0.6}, "agreement": "The slab's 3 methods with dispersion agree on the sign, and span 0.14 eV, or 25% of r²SCAN+rVV10's value. RPBE, without dispersion, has the opposite sign to r²SCAN+rVV10.", "zero_point_term_to_add_eV": {"r²SCAN+rVV10": 0.02}}, {"quantity": "reaction energy", "definition": "The energy of the path's end less that of the reactants apart. It's negative where the step releases energy. The product is the minimum in which this path ends, and may not be the lowest.", "eV": {"r²SCAN+rVV10": -2.61, "CCSD(T) on a cluster": -2.67, "HSE06-D3(BJ)": -2.71, "rev-vdW-DF2": -2.38, "RPBE": -1.7, "ωB97M-V on a cluster": -2.65}, "agreement": "The slab's 3 methods with dispersion agree on the sign, and span 0.33 eV, or 13% of r²SCAN+rVV10's value. RPBE, without dispersion, has the same sign as r²SCAN+rVV10.", "zero_point_term_to_add_eV": {"r²SCAN+rVV10": 0.06}}, {"quantity": "reaction energy to the lowest product found", "definition": "The same equation's energy, to the lowest product of a separate search over sites and conformers, which a learned potential proposed and DFT relaxed. No path to that product was calculated. This case's series take this value. Its route or site, before it relaxed: GeH₂SiH₃ goes to a surface Si atom and H to the other. In it Si2 is bonded to H88, Si14, Si5 and Si4; Si5 is bonded to Si2, Si3, Si17 and Ge83; Ge83 is bonded to H90, H89, Si84 and Si5; H88 is bonded to Si2.", "eV": {"r²SCAN+rVV10": -2.67, "HSE06-D3(BJ)": -2.78, "rev-vdW-DF2": -2.44, "RPBE": -1.78}, "agreement": "The slab's 3 methods with dispersion agree on the sign, and span 0.34 eV, or 13% of r²SCAN+rVV10's value. RPBE, without dispersion, has the same sign as r²SCAN+rVV10."}], "rate_constants": {"about": "log₁₀ of rates in s⁻¹ over one saddle at one site, by harmonic transition-state theory. Each takes its method's energies, and r²SCAN+rVV10's quantum vibrations of the atoms that the zero-point terms cover, with those under 50 cm⁻¹ raised to that. The spread is that of the methods with dispersion. It isn't the whole error, since tunnelling, other paths, anharmonic motion and the other atoms' entropy are left out. None is given where a barrier is too low for the theory, or from a molecule that the method binds by under 3kT. They haven't been checked against measurements, and aren't rates of growth or etching.", "tables": [{"of": "From the gas over the saddle. It's for a free site and an ideal gas at 1 Torr, and holds while adsorbed molecules mostly desorb again. None is given where they would mostly fill the site.", "rates": [{"celsius": 400, "log10_per_second": {"r²SCAN+rVV10": 2.2, "CCSD(T) on a cluster": 1.4, "HSE06-D3(BJ)": 3.2, "rev-vdW-DF2": 2.0, "RPBE": -2.7, "ωB97M-V on a cluster": 1.9}, "spread_in_decades": 1.8}, {"celsius": 600, "log10_per_second": {"r²SCAN+rVV10": 2.1, "CCSD(T) on a cluster": 1.4, "HSE06-D3(BJ)": 2.8, "rev-vdW-DF2": 1.9, "RPBE": -1.7, "ωB97M-V on a cluster": 1.8}, "spread_in_decades": 1.4}, {"celsius": 800, "log10_per_second": {"r²SCAN+rVV10": 2.0, "CCSD(T) on a cluster": 1.5, "HSE06-D3(BJ)": 2.6, "rev-vdW-DF2": 1.8, "RPBE": -1.1, "ωB97M-V on a cluster": 1.8}, "spread_in_decades": 1.1}, {"celsius": 1000, "log10_per_second": {"r²SCAN+rVV10": 2.0, "CCSD(T) on a cluster": 1.5, "HSE06-D3(BJ)": 2.5, "rev-vdW-DF2": 1.8, "RPBE": -0.6, "ωB97M-V on a cluster": 1.8}, "spread_in_decades": 1.0}]}, {"of": "From the path's start over the saddle. The molecule can desorb instead, so this doesn't rank gases by how readily they react.", "rates": [{"celsius": 400, "log10_per_second": {"r²SCAN+rVV10": 9.8, "CCSD(T) on a cluster": 9.3, "HSE06-D3(BJ)": 9.9, "rev-vdW-DF2": 9.7, "RPBE": null, "ωB97M-V on a cluster": 9.2}, "spread_in_decades": 0.7}, {"celsius": 600, "log10_per_second": {"r²SCAN+rVV10": 10.4, "CCSD(T) on a cluster": 10.0, "HSE06-D3(BJ)": 10.5, "rev-vdW-DF2": 10.3, "RPBE": null, "ωB97M-V on a cluster": 10.0}, "spread_in_decades": 0.5}, {"celsius": 800, "log10_per_second": {"r²SCAN+rVV10": 10.8, "CCSD(T) on a cluster": 10.5, "HSE06-D3(BJ)": 10.8, "rev-vdW-DF2": 10.7, "RPBE": null, "ωB97M-V on a cluster": 10.4}, "spread_in_decades": 0.4}, {"celsius": 1000, "log10_per_second": {"r²SCAN+rVV10": 11.1, "CCSD(T) on a cluster": 10.8, "HSE06-D3(BJ)": 11.1, "rev-vdW-DF2": 11.0, "RPBE": null, "ωB97M-V on a cluster": 10.8}, "spread_in_decades": 0.3}]}, {"of": "Backwards from the path's end over the saddle.", "rates": [{"celsius": 400, "log10_per_second": {"r²SCAN+rVV10": -4.5, "CCSD(T) on a cluster": -5.8, "HSE06-D3(BJ)": -4.3, "rev-vdW-DF2": -3.0, "RPBE": -2.6, "ωB97M-V on a cluster": -5.2}, "spread_in_decades": 2.8}, {"celsius": 600, "log10_per_second": {"r²SCAN+rVV10": -0.4, "CCSD(T) on a cluster": -1.4, "HSE06-D3(BJ)": -0.2, "rev-vdW-DF2": 0.7, "RPBE": 1.1, "ωB97M-V on a cluster": -0.9}, "spread_in_decades": 2.1}, {"celsius": 800, "log10_per_second": {"r²SCAN+rVV10": 2.2, "CCSD(T) on a cluster": 1.3, "HSE06-D3(BJ)": 2.3, "rev-vdW-DF2": 3.1, "RPBE": 3.3, "ωB97M-V on a cluster": 1.7}, "spread_in_decades": 1.8}, {"celsius": 1000, "log10_per_second": {"r²SCAN+rVV10": 3.9, "CCSD(T) on a cluster": 3.2, "HSE06-D3(BJ)": 4.0, "rev-vdW-DF2": 4.7, "RPBE": 4.9, "ωB97M-V on a cluster": 3.6}, "spread_in_decades": 1.5}]}]}, "notes": ["HSE06-D3(BJ)'s exact exchange is on VASP's coarser grid (PRECFOCK = Fast). "], "states": {"about": "All of these are r²SCAN+rVV10's, unless a key names another method. An atom's number is its place in the cell, and a bonded neighbour is any atom within about 1.3 times the sum of the covalent radii, which at a saddle can be a mere contact. Energies count from the surface before the step, with any arriving gas far away. An imaginary wavenumber is from DFT's curvature along a direction that the optimiser's model gave, so its size is roughly a lower limit. Stiff vibrations are the harmonic ones above 1300 cm⁻¹, of the atoms around the reacting bonds alone. A slab's gap and edges are those of the whole thin slab at its k-points, surface states and underside included, so they aren't the material's own. Those points omit Γ, so they can overstate even the slab's gap, and serve only to compare states. Where a molecule has no bound empty level, its LUMO is a state of its box. The dipole is the whole cell's, and is positive where its positive end is on top. Bader's charges are left out where their basins were doubtful, and on a slab with covalent bonds between like atoms, where their signs can mislead. Hirshfeld's are on another scale, and are usually several times smaller. ", "in_order": [{"state": "the surface before the step", "is": "a minimum", "stiff_vibrations_per_cm": [2134, 2159], "bonded_neighbours_Å": {"Si2": "Si5 2.28, Si4 2.37, Si14 2.41", "Si5": "Si2 2.28, Si17 2.32, Si3 2.34"}, "hirshfeld_charges_e": {"Si2": -0.07, "Si5": 0.1}, "gap_eV": {"r²SCAN+rVV10": 0.99, "HSE06-D3(BJ)": 1.4}, "band_edges_from_the_vacuum_eV": {"r²SCAN+rVV10": {"highest_filled": -5.14, "lowest_empty": -4.16}, "HSE06-D3(BJ)": {"highest_filled": -5.35, "lowest_empty": -3.95}}, "dipole_e_Å": -0.07}, {"state": "the arriving gas", "is": "a molecule of GeSiH₆", "lengths_Å": {"Ge83–H88": 1.53}, "stiff_vibrations_per_cm": [2130, 2144, 2145, 2215, 2228, 2229], "bonded_neighbours_Å": {"Ge83": "H89 1.53, H88 1.53, H90 1.53, Si84 2.36", "H88": "Ge83 1.53"}, "hirshfeld_charges_e": {"Ge83": 0.18, "H88": -0.06}, "homo_lumo_gap_eV": {"r²SCAN+rVV10": 7.08, "HSE06-D3(BJ)": 7.29}}, {"state": "the path's start", "is": "a minimum", "energy_eV": -0.56, "lengths_Å": {"Ge83–Si2": 4.05, "H88–Si5": 1.78, "Ge83–H88": 1.62}, "stiff_vibrations_per_cm": [1708, 2109, 2125, 2136, 2154, 2186, 2249, 2270], "bonded_neighbours_Å": {"Si2": "Si5 2.32, Si4 2.37, Si14 2.38", "Si5": "H88 1.78, Si2 2.32, Si17 2.34, Si3 2.35", "Ge83": "H90 1.53, H89 1.53, H88 1.62, Si84 2.37", "H88": "Ge83 1.62, Si5 1.78"}, "hirshfeld_charges_e": {"Si2": -0.09, "Si5": 0.09, "Ge83": 0.25, "H88": -0.06}, "gap_eV": {"r²SCAN+rVV10": 1.32, "HSE06-D3(BJ)": 1.77}, "dipole_e_Å": 0.34}, {"state": "the saddle", "is": "a saddle", "energy_eV": -0.2, "lengths_Å": {"Ge83–Si2": 3.16, "H88–Si5": 1.6, "Ge83–H88": 1.82}, "angles_deg": {"H88–Ge83–Si2": 68, "Ge83–H88–Si5": 120}, "stiff_vibrations_per_cm": [1654, 2070, 2107, 2136, 2139, 2148, 2245, 2267], "bonded_neighbours_Å": {"Si2": "Si5 2.32, Si14 2.35, Si4 2.36", "Si5": "H88 1.60, Si2 2.32, Si17 2.35, Si3 2.35, Ge83 2.96", "Ge83": "H90 1.53, H89 1.54, H88 1.82, Si84 2.37, Si5 2.96", "H88": "Si5 1.60, Ge83 1.82"}, "hirshfeld_charges_e": {"Si2": -0.08, "Si5": 0.07, "Ge83": 0.27, "H88": -0.06}, "gap_eV": {"r²SCAN+rVV10": 1.03, "HSE06-D3(BJ)": 1.45}, "dipole_e_Å": 0.32}, {"state": "the path's end", "is": "a minimum", "energy_eV": -2.61, "lengths_Å": {"Ge83–Si2": 2.4, "H88–Si5": 1.5, "Ge83–H88": 3.6}, "stiff_vibrations_per_cm": [2065, 2092, 2142, 2146, 2154, 2199, 2218, 2230], "bonded_neighbours_Å": {"Si2": "Si4 2.34, Si5 2.35, Si14 2.36, Ge83 2.40", "Si5": "H88 1.50, Si17 2.34, Si3 2.35, Si2 2.35", "Ge83": "H90 1.54, H89 1.54, Si84 2.37, Si2 2.40", "H88": "Si5 1.50"}, "hirshfeld_charges_e": {"Si2": 0.01, "Si5": 0.06, "Ge83": 0.1, "H88": -0.07}, "gap_eV": {"r²SCAN+rVV10": 2.06, "HSE06-D3(BJ)": 2.49}, "dipole_e_Å": -0.03}]}, "structures": {"about": "Positions in Å of the reacting groups and the atoms that hold them, with the vacuum along +z. The slab is periodic in its plane, so two bonded atoms may be printed a cell apart. The minima and saddles are r²SCAN+rVV10's.", "the path's start": "Si2 3.79 1.13 15.16; Si3 7.68 1.37 14.83; Si4 2.00 2.65 14.86; Si5 5.60 2.45 14.59; Si14 3.86 0.05 13.04; Si17 5.75 4.11 12.94; Ge83 5.97 3.62 17.50; Si84 4.76 1.90 18.59; H85 5.01 2.20 20.02; H86 3.31 2.02 18.31; H87 5.30 0.57 18.26; H88 5.66 3.65 15.91; H89 5.56 5.04 17.88; H90 7.48 3.48 17.55", "the saddle": "Si2 3.83 1.19 15.05; Si3 7.69 1.37 14.84; Si4 2.01 2.67 14.85; Si5 5.67 2.55 14.67; Si14 3.83 0.00 13.02; Si17 5.78 4.13 12.93; Ge83 5.10 2.60 17.58; Si84 3.33 1.26 18.40; H85 3.21 1.55 19.86; H86 2.05 1.61 17.76; H87 3.73 -0.14 18.20; H88 5.58 3.41 16.02; H89 5.09 4.06 18.06; H90 6.49 2.00 17.80", "the path's end": "Si2 3.84 1.37 14.92; Si3 7.68 1.38 14.86; Si4 1.93 2.71 14.87; Si5 5.76 2.72 14.85; Si14 3.85 -0.02 13.00; Si17 5.77 4.09 12.95; Ge83 4.07 0.61 17.18; Si84 2.93 -1.11 18.36; H85 3.32 -0.91 19.78; H86 1.46 -0.98 18.25; H87 3.36 -2.46 17.94; H88 5.76 3.58 16.07; H89 3.75 1.91 17.94; H90 5.57 0.37 17.41"}, "run_times": ["relaxations with the learned potential PET-MAD and D3(BJ) (82 atoms): 22 s on 8 vCPUs (AMD EPYC).", "search for the step's paths with the learned potential PET-MAD and D3(BJ) (90 atoms): 1,432 s on 16 vCPUs (AMD EPYC).", "search for the lowest product with the learned potential PET-MAD and D3(BJ) (90 atoms): 165 s on 16 vCPUs (Intel Xeon).", "single points of a molecule or a capped cluster in HSE06-D3(BJ), ωB97M-V, r²SCAN+rVV10, in a triple-zeta basis, in PySCF, 5 runs (8 to 26 atoms): 36 to 362 s each on 8 vCPUs (AMD EPYC, Intel Xeon).", "CCSD(T) of a molecule or a capped cluster in a triple-zeta basis, with MP2 in a quadruple-zeta one, in PySCF, 2 runs (8 to 18 atoms): 25 to 248 s each on 8 vCPUs (AMD EPYC, Intel Xeon).", "CCSD(T) of a molecule or a capped cluster in a triple-zeta basis, with MP2 in a quadruple-zeta one, in PySCF, 3 runs (26 atoms): 1,494 to 1,615 s each on 16 vCPUs (AMD EPYC)."]}